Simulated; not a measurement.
{"formula": "C8H10Cl2MnN4O2", "space_group": "C2/c", "property": "relaxed structure and formation energy", "method": {"name": "r²SCAN+rVV10", "program": "dft", "known_error": "On molecular and organic crystals with hydrogen in our tests, none with a Hubbard U, it put 14 formation energies 0.1 eV per atom below their measured enthalpies, and made volumes 5% too small, on average. Its competing phases and elements may have used one too. Put on one zero, their energies agreed within 0.13 meV per atom in nine of ten, but about one magnetic run in fifty ended in another state."}, "notes": ["The hull is built from a list of measured and predicted phases of these elements, in the same method. Most of those were relaxed by a learned potential and then loosely by DFT, which in a few left the potential's cell as it was.", "In our tests the cohesive energies of 22 transition metals missed by 0.4 eV per atom on average, and a compound carries its elements' errors in proportion.", "The formation energy leaves out zero-point energy, which matters with so much hydrogen.", "An organic compound can lie far above the hull and still keep, since its bonds change only over high barriers.", "The groups are judged by their atoms' distances, and leave out bonds to metals.", "A label such as C1 counts that element's sites, in the structure's order.", "Our list of phases has no other structure of this formula, so none was compared.", "Without a U, the gap in r²SCAN+rVV10 of a compound with moments on an open d shell can be several times too narrow.", "r²SCAN+rVV10 can choose the wrong magnetic order, or give one to a crystal that really has none."], "values": {"formation_energy_eV_per_atom": -0.399, "energy_above_hull_meV_per_atom": 200, "cohesive_energy_eV_per_atom": 4.7, "band_gap_eV": 1.39, "gap_is_direct": true, "least_direct_gap_eV": 1.39, "density_g_per_cm3": 1.86, "volume_Å3_per_atom": 10.59, "magnetic_order": "antiferromagnetic", "kind_of_order_is_decided_in_this_method": true, "net_moment_μB_per_formula_unit": 0.0, "covalent_groups_of_non_metals_per_formula_unit": {"C8H6N4": 1, "H2O": 2}, "dimensions_of_bonding": 1, "is_polar": false, "nearest_neighbours_Å": {"O–H": 0.97, "C–H": 1.08, "C–N": 1.33, "Mn–N": 2.26, "H–Cl": 2.27}, "neighbours": {"Mn": "4 N (2 at 2.26 and 2 at 2.30 Å) and 2 Cl at 2.45 Å [MnN₄Cl₂ octahedron, angles 72 to 104°]", "C1": "2 N at 1.33 and 1.34 Å (126° apart) and 1 C at 1.47 Å", "C2 and C3": "1 H at 1.08 Å, 1 N at 1.34 Å and 1 C at 1.38 to 1.39 Å (N–C–C 122°)", "C4": "1 H at 1.08 Å and 2 C at 1.38 and 1.39 Å (C–C–C 117°)", "O": "2 H at 0.97 Å (104° apart)", "N1 and N2": "2 C at 1.33 to 1.34 Å (117° apart) and 1 Mn at 2.26 to 2.30 Å", "H1 and H2": "1 O at 0.97 Å, facing 1 Cl at 2.27 Å (O–H···Cl 161 to 162°)", "H3, H4 and H5": "1 C at 1.08 Å", "Cl": "2 H at 2.27 Å (bonded to other atoms) and 1 Mn at 2.45 Å"}, "lowest_mixture_of_other_formulas": [{"formula": "NH4Cl", "space_group": "P-43m", "share_of_atoms": 0.444, "formation_energy_eV_per_atom": -0.706, "structure_is_from": "the Materials Project"}, {"formula": "C", "share_of_atoms": 0.284}, {"formula": "NH4CH2O2N", "space_group": "Ibam", "share_of_atoms": 0.136, "formation_energy_eV_per_atom": -0.731, "structure_is_from": "the Materials Project"}, {"formula": "Mn3O4", "space_group": "I4_1/amd", "share_of_atoms": 0.086, "formation_energy_eV_per_atom": -2.125}, {"formula": "N2", "space_group": "P4_2/mnm", "share_of_atoms": 0.049, "formation_energy_eV_per_atom": -0.047, "structure_is_from": "the Materials Project"}], "energy_above_that_mixture_meV_per_atom": 200}, "structure": {"cell": {"a": 17.497, "b": 7.918, "c": 9.915, "beta": 123.67}, "sites": [["Mn", "4e", 0, 0.2191, 0.25], ["C", "8f", 0.0443, 0.0375, 0.5632], ["C", "8f", 0.1612, 0.2192, 0.631], ["C", "8f", 0.1628, 0.0488, 0.8279], ["C", "8f", 0.206, 0.1691, 0.7914], ["O", "8f", 0.0774, 0.2726, 0.9482], ["N", "8f", 0.0815, 0.0165, 0.2139], ["N", "8f", 0.0806, 0.1524, 0.5159], ["H", "8f", 0.0757, 0.3571, 0.8754], ["H", "8f", 0.0803, 0.3383, 0.0338], ["H", "8f", 0.1894, 0.3132, 0.5907], ["H", "8f", 0.1939, 0.0023, 0.9504], ["H", "8f", 0.2273, 0.2804, 0.1163], ["Cl", "8f", 0.1146, 0.4212, 0.2806]], "relaxed_in": "r²SCAN+rVV10", "before_relaxation": {"source": "a measured one from the Crystallography Open Database", "space_group": "C2/c", "cell": {"a": 17.779, "b": 8.135, "c": 10.181, "beta": 123.87}, "sites": [["Mn", "4e", 0, 0.2137, 0.25], ["C", "8f", 0.0437, 0.0374, 0.562], ["C", "8f", 0.1593, 0.2139, 0.6287], ["C", "8f", 0.1601, 0.0529, 0.8216], ["C", "8f", 0.2024, 0.168, 0.7859], ["O", "8f", 0.0786, 0.2815, 0.9514], ["N", "8f", 0.0795, 0.0125, 0.2105], ["N", "8f", 0.0797, 0.1483, 0.5153], ["H", "8f", 0.071, 0.37, 0.884], ["H", "8f", 0.075, 0.341, 0.029], ["H", "8f", 0.1862, 0.2924, 0.6011], ["H", "8f", 0.188, 0.0191, 0.9261], ["H", "8f", 0.2422, 0.2867, 0.1361], ["Cl", "8f", 0.1158, 0.4086, 0.2873]]}}, "measured": ["Measured at an unlisted temperature: a = 17.779 Å, b = 8.135 Å, c = 10.181 Å and β = 123.87° (Armentano et al., Dalton Transactions, 2003; COD 7013640). The relaxed volume is 6.5% smaller. In the measured cell, the relaxed fractional coordinates put every atom but H within 0.12 Å of its measured place, and every H within 0.25 Å. A measured place of H is often rough, above all where it was found with X-rays, which hardly see H and put it too near the atom that it is bonded to."], "notes_on_the_results": {"notes": ["DFT reaches this structure both by itself and after a learned potential has taken the relaxation's first steps. No distortion of lower symmetry was looked for, except any that an order of spins or orbitals brings, so the crystal may be unstable against one.", "Its volume ends 6% smaller than in the measured structure from which it began. The calculation leaves out thermal and zero-point expansion.", "The strongest bonds, judged by their lengths, form chains and separate H₂O groups, and the shortest contact between those is O–H at 2.19 Å. Between atoms other than H it is C–O at 2.78 Å.", "The formation energy is relative to antiferromagnetic δ-Mn (lower in r²SCAN+rVV10 than its usual form), graphite, O₂ molecules, N₂ molecules, H₂ molecules and Cl₂ molecules.", "The band gap is direct, at the zone-boundary point k = (0, 0, 0.5). The valence bands are as high at Γ, to within 0.01 eV. Here k is in the reciprocal axes of the conventional cell."]}, "run_times": {"relaxation_and_ground_state": ["The learned potential PET-OMat, first guess at the structure, which DFT may not use (54 atoms): 14 s on 4 vCPUs (Intel Xeon).", "r²SCAN+rVV10 single point, 13 runs (spin-polarised): from 9 s (54 atoms, 18 k-points, light settings) to 27 s (108 atoms, 8 k-points, light settings) on 16 vCPUs (AMD EPYC), summing to 3.5 min.", "r²SCAN+rVV10 relaxation, 5 runs (54 atoms, spin-polarised): from 24 s (36 k-points, 2 steps) to 70 s (36 k-points, 14 steps) on 16 vCPUs (AMD EPYC), summing to 3.4 min.", "r²SCAN+rVV10 single point with band energies, 3 runs (54 atoms, 72 k-points, spin-polarised): from 59 s (bands at 17 k-points) to 90 s (bands at 67 k-points) on 16 vCPUs (AMD EPYC), summing to 3.6 min.", "Together these used 2.8 vCPU-hours."]}}